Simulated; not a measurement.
{"property": "core-level binding energies and their shifts (XPS)", "surface": "GaAs(110), with one OH on each top Ga and one H on each top As", "species": "What this step leaves on the surface.", "step": "First ligand exchange, on GaAs(110), with one OH on each top Ga and one H on each top As: SiH₃(NiPr₂) binds at O–H and loses NiPr₂ as HNiPr₂", "equation": "O–H* + SiH₃(NiPr₂) → O–SiH₃* + HNiPr₂", "notation": "A star marks what is bound to the surface. NiPr₂ is diisopropylamido.", "molecules": ["SiH₃(NiPr₂), (diisopropylamino)silane (DIPAS)", "HNiPr₂, diisopropylamine"], "structure_from": "r²SCAN+rVV10 in our DFT code relaxed it, after a search with a learned potential. In that functional the step's energy is -0.83 eV, where a negative one is downhill. That doesn't show that the step occurs, and the product may have lower forms.", "series": ["Core levels after a step on several surfaces: SiH₃(NiPr₂) binds at X–H and loses NiPr₂ as HNiPr₂, changing the surface"], "slab": "The slab was cut from the bulk crystal, with 5 atomic layers and the same ending on its back. That and the lowest 2 atomic layers are held. The best arrangements from annealing with the learned potential PET-MAD-S were at most 0.01 eV lower in DFT. Here its cell has 30 Ga, 30 As, 12 O, 26 H and Si in all, on 1.35 nm², which makes 0.74 of the added species per nm². The clean face is metastable, as a rearranged form of a slab of 96 atoms lies about 0.8 eV lower in r²SCAN+rVV10.", "definition": "A binding energy is the energy that takes one electron out of that atom's core shell, with the other electrons relaxed and the nuclei held, as in the main line of an X-ray photoelectron spectrum (XPS). It counts from the clean face's vacuum level, with the substrate's own lines held where they are on the clean face, as spectra are aligned in practice. A measured spectrum counts from the sample's Fermi level, and so lies several eV lower, so it's the distances between the lines here, the substrate's included, that compare with one. A shift is this line less the other, so that a positive one is a higher binding energy. Its initial-state part is the change in the depth of the shell's Kohn–Sham level without a hole, and its final-state part is the rest, which is negative where the hole is better screened. Satellites, multiplets and vibrations are left out.", "method": "Plane-wave PAW DFT in VASP 6.6.1, in r²SCAN, HSE06 and PBEsol, all on that one structure, with a cutoff of 450 eV, real-space projectors, Gaussian smearing of 0.05 eV, a shifted 2×2 mesh, and the Coulomb kernel cut off across the vacuum. The PAW files are Ga_d, As_GW, O, H and Si_GW. Each energy is the difference of two self-consistent total energies, with and without the hole (ΔSCF). The hole is spherical and has no spin, and the rest of the core is frozen. The runs have no spin. The electron leaves the slab. Our own classical correction turns the thin slab, with a hole in every cell, into a thick solid with one hole. It treats the hole as a charge in a layered dielectric (after Komsa and Pasquarello, Phys. Rev. Lett. 110, 095505, 2013), whose permittivity is the slab's own answer to a field in r²SCAN. With a hole the bands' fillings are held, with few or no empty bands, so VASP's warnings of too few bands and of their order are expected. The energy is minimised until a step gains under 3 meV, or for at most 16 steps (twice, if those still gain over 30), in PBEsol from the ground state's orbitals, and then in each other functional from the last one's. That aims at the state which grows out of the ground state, though where the hole pulls an empty level down, electrons can drift into it. HSE06 took one point of that mesh, plus r²SCAN's change from there to the whole mesh. Charges are Bader's, from critic2, and count the hole's own. They're only a rough guide to a shift, since a hole makes its atom's basin swell, and the border between two atoms of one element moves easily. So a species' gain of Bader electrons overstates what the hole draws from the slab, most of all where its atom is bonded to the surface. A bond here is a distance within about 0.4 Å of the sum of two covalent radii. For H that is 0.3 Å, so a line's fragment may be named without an H that bridges to the surface.", "scale": "The calculation gives only differences, so each functional is made to match one measured line of each element, which no shift depends on: Si 2p3/2 at 107.1 eV in SiH4 gas (our estimate from the 107.3 eV that Ozaki et al., 2016 give for Si 2p, which we take for the doublet's centre); O 1s at 539.9 eV in H2O gas (as given by Ozaki et al., 2016); As 3d5/2 at 41.7 eV from the Fermi level in arsenic (as given by the X-Ray Data Booklet), with HSE06 made to match r²SCAN on AsH3 gas instead; Ga 2p3/2 at 1116.4 eV from the Fermi level in gallium (as given by the X-Ray Data Booklet), with HSE06 made to match r²SCAN on GaMe3 gas instead. ", "known_errors": "Our lab check was on bare and ended faces of Si, Ge, diamond and SiC, small organic molecules on Si and Ge, and bare III–V faces. r²SCAN missed 31 measured shifts between two lines of one element in one sample by 0.12 eV on average, or 25% of their mean size (HSE06 by 0.12 eV and PBEsol by 0.14 eV), and by 0.6 at most, and had the right sign in 24 of the 25 of 0.2 eV or more. It missed 6 distances between lines of unlike elements by 0.17 eV on average, or 0.06% (HSE06 by 0.16 eV and PBEsol by 0.24 eV), and by 0.3 at most. In a change of those from one species or surface to another it missed by 0.23 eV, or 25% of the changes' mean size. That met our own marks. It had no case like this one, with such a species on this sort of substrate, so these values' errors may be larger. The scale of As and Ga is set in a metallic crystal, and carries over to other materials less well. On such scales r²SCAN's binding energies of gases were off from measurements by -0.1 to +0.1 eV for Sn, -1.2 to -0.3 eV for Ti, -1.1 to -0.3 eV for Cr, +0.3 to +0.4 eV for Fe and +0.2 to +0.9 eV for Co (at most 0.3%), and no other element was tested. A distance between such a line and another element's has that error too, and shifts between like compounds should be surer. On the molecules by which we chose the PAW files, r²SCAN's shifts differed on average from those of all-electron PySCF, whose whole core relaxes, by 0.18 eV for Si (7%; 6 molecules; 0.11 eV in the final-state part alone), 0.03 eV for O (2%; 8 molecules; 0.05 eV in the final-state part alone), 0.07 eV for As (3%; 3 molecules; 0.03 eV in the final-state part alone) and 0.04 eV for Ga (2%; 4 molecules; 0.29 eV in the final-state part alone). In tests on a few insulators and semiconductors, a line moved by 0.03 eV on average and 0.16 at most with the holes twice as far apart, at the same coverage (21 holes, in PBEsol); by 0.03 eV on average and 0.10 at most with a thicker slab (9 holes, in PBEsol); by 0.01 eV on average and 0.08 at most with a finer k-mesh (15 holes, in PBEsol); by 0.03 eV on average and 0.13 at most with a cutoff of 600 eV and exact projectors (9 holes, in r²SCAN). Between our thin slabs of one compound, the distance of the substrate's own lines from each other varies by up to about 0.4 eV (0.7 in SrTiO₃). No shift of a surface species from a free molecule was checked against measurements, and such a one also has the error of the face's vacuum level. The lines are for this coverage, and include the field of the species in the other cells. In three PBEsol tests outside metals, a quarter of the coverage moved a line by 0.14 to 0.37 eV, or 14 to 27% of the species' change to the vacuum level. A line also depends on its structure: bonds 0.02 Å shorter moved one molecule's Hf 4f by 0.22 eV.", "substrate": {"about": "Its own lines are of a hole on one atom near the clean slab's middle, which is only 5 Å under its outermost atoms, moved by their initial-state shifts to the mean of that element's atoms there.", "binding_energy_eV": {"Ga 2p3/2": {"r²SCAN": 1121.82, "HSE06": 1121.91, "PBEsol": 1121.65}, "As 3d5/2": {"r²SCAN": 45.8, "HSE06": 45.9, "PBEsol": 45.85}}, "electronic_permittivity_in_the_slab's_middle_in_r²SCAN": 10.0, "change_of_the_vacuum_level_from_the_clean_face's_in_r²SCAN_eV": 0.08}, "lines": [{"line": "Si 2p3/2", "atom": "Si1", "which_is": "Si in SiH3, bonded to 3 H, and to O of the surface", "atoms_like_it_with_itself": 1, "bond_lengths_ang": {"H": [1.48, 1.49, 1.5], "surface O": [1.62]}, "height_over_the_clean_face's_outermost_heavy_atom_ang": 1.5, "binding_energy_eV": {"r²SCAN": 105.81, "HSE06": 105.85, "PBEsol": 105.71}, "shifts": [{"from": "free SiH3(NiPr2)'s Si bonded to 3 H and N", "eV": {"r²SCAN": -0.6, "HSE06": -0.59, "PBEsol": -0.67}, "initial-state_part_in_r²SCAN_eV": 0.52, "final-state_part_in_r²SCAN_eV": -1.12}], "in_r²SCAN": {"bader_charge_without_and_with_the_hole_e": [2.79, 2.21], "species'_gain_of_bader_electrons_with_the_hole": 0.3, "correction_for_the_hole's_images_already_included_eV": 2.75}}, {"line": "O 1s", "atom": "O2", "which_is": "surface O bonded to Ga, and to Si of the species", "atoms_like_it_with_itself": 1, "bond_lengths_ang": {"Ga": [1.82], "species Si": [1.62]}, "height_over_the_clean_face's_outermost_heavy_atom_ang": -0.1, "binding_energy_eV": {"r²SCAN": 535.38, "HSE06": 535.35, "PBEsol": 535.44}, "in_r²SCAN": {"bader_charge_without_and_with_the_hole_e": [-1.48, -0.87], "correction_for_the_hole's_images_already_included_eV": 2.49}}], "agreement_of_the_functionals": {"shifts_whose_sign_they_agree_on": 1, "shifts_whose_sign_they_disagree_on": 0, "their_mean_span": "0.08 eV, or 14% of the shifts' mean size"}, "clean_face's_top_atoms'_binding_energies_in_r²SCAN_eV": ["O bonded to H and Ga, 0.0 Å deep: 535.69"], "structure": {"about": "In Å, with z along the outward normal. The atoms with lines are numbered, and the rest of the species and the slab's nearest atoms follow.", "cell_ang": [[11.98, 0.0, 0.0], [0.0, 11.295, 0.0], [0.0, 0.0, 24.0]], "atoms": ["Si1 0.00 0.00 0.00", "O2 0.36 -0.16 -1.57", "H 0.29 -1.27 0.70", "H -1.46 0.30 0.18", "H 0.75 1.11 0.65", "Ga 0.39 1.03 -2.95", "H -3.22 0.02 -0.80", "H -1.61 -2.30 -1.81", "H 2.40 -2.28 -1.80", "O -3.89 -0.08 -1.48", "As 0.39 -0.33 -4.96", "As -1.61 2.42 -2.99", "As 2.41 2.41 -2.99"]}, "run_times": ["the ground state of a slab in VASP, in PBEsol and then r²SCAN, with its answer to a field (99 atoms): 866 s on 16 vCPUs (AMD EPYC).", "the ground state of a slab in VASP, in PBEsol and then r²SCAN and then HSE06 (99 atoms): 1,283 s on 16 vCPUs (Intel Xeon).", "a core hole of a slab in VASP, in PBEsol and then r²SCAN, 2 runs (99 atoms): 437 to 599 s each on 16 vCPUs (AMD EPYC, Intel Xeon).", "a core hole of a slab in VASP, in PBEsol and then r²SCAN and then HSE06, 2 runs (99 atoms): 981 to 1,254 s each on 16 vCPUs (AMD EPYC, Intel Xeon)."]}